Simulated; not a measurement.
{"title": "Diffusion of Hf through RuAl, by Ru vacancies", "series": ["Guests in RuAl, on the Ru site", "Hf in intermetallic compounds, on a host atom's site"], "method": "Plane-wave PAW DFT in our DFT code, in a neutral periodic cell of the ideal crystal, of fixed size, at 0 K, with no zero-point energy or spin–orbit coupling. The learned potential PET-MAD-S 1.6 proposed starting structures, and gives none of the values. r²SCAN relaxed them with quicker settings: a 2×2×2 k-mesh, a smearing of 0.2 eV, coarser grids, larger cores for a host's late metals, and plane waves that fade out around 390 eV. r²SCAN's energies are single points at those structures, on a 5×5×5 mesh (interpolated from a coarser one) with that cutoff at 450 eV and a search for lower electronic and magnetic states, and are extrapolated from a smearing of 0.1 eV to none. PBEsol, RPBE and optB86b-vdW gave single points on the coarse mesh, with spin only where r²SCAN has moments and with those structures stretched to each one's own lattice, and take r²SCAN's correction for the mesh.", "search": "The potential found 7 forms and tried 52 paths between them. r²SCAN then made 8 relaxations, screened the saddles that could matter by single points, and made 6 climbing-image elastic bands, from bent starts. No saddle's vibrations were calculated. The search allows one vacancy, within 5.4 Å of the guest, and at most one host atom on a wrong site, so it leaves out clusters of vacancies. This is diffusion through the perfect lattice, while in a real film grain boundaries are often much faster.", "definitions": "The migration barrier is the highest saddle of the lowest path found on which the guest can travel without end, over the defect's lowest form. The pair has to travel as a whole, so the vacancy must also get round the guest, or leave it and come back. A binding energy is positive where the two attract. The activation energies are the highest saddle over the lone guest on its site, with and without the cost of making the vacancy, and hold at low temperature while few guests are paired. But where a vacancy costs less than the binding energy, most guests on these sites are paired in equilibrium, so the one with equilibrium vacancies counts from the pair, and equals the migration barrier. Clusters aren't allowed for. A guest that prefers another sort of site has to pay that difference too. A removed host atom goes to a reservoir at either of two limits. Each is where the host meets that pure element (hexagonal close-packed Ru; face-centred cubic Al) or, if that comes first, where the other element's vacancies cost nothing. Each method has its own limits, which are named as in r²SCAN. These are outer bounds, which ignore antisites, the host's other compounds and any that the guest would form. A relaxation volume is by how much the defect would swell a free crystal, and directions are on the conventional cell's three axes.", "known_errors": "Against measurements, the main method's activation energies with equilibrium vacancies, taken at a pure element's chemical potential or midway between the two and not at these records' narrower limits, were 51% off on average (2.25 eV, and at worst 101% too high, for Mo in MoSi₂) for 10 cases in TiC, ZrC, NbC, NiAl, MoSi₂, TiSi₂, CoSi₂ and TiN, and 9 were too high. That misses our mark for the values. The other functionals erred alike. The cell's size and the search's limits explain a part. The rest, which wasn't tested, is probably that real samples are off stoichiometry, and diffuse by clusters of defects or along boundaries. So diffusion in a real film may be many decades faster. The barrier wasn't checked apart from the other terms. In tests, a final mesh 1.6 times as dense moved 9 barriers by 0.01 eV on average (0.4% of their size, and 0.03 eV at most), and 21 vacancies' formation energies by 0.03 eV on average (1.4% of their size, and 0.13 eV at most). Cells of twice the size moved 14 barriers by 0.09 eV on average (3.0% of their size, and 0.39 eV at most), and 12 vacancies' formation energies by 0.07 eV on average (2.3% of their size, and 0.29 eV at most). VASP in our DFT code's place moved 7 barriers by 0.01 eV on average (0.3% of their size, and 0.02 eV at most), and 4 vacancies' formation energies by 0.01 eV on average (0.3% of their size, and 0.02 eV at most). The search can miss a lower path or form. Of 53 routes that a test searched again, twice as hard and with other potentials, 4 ended with a saddle or a resting form over 0.1 eV lower, and 2 with one that much higher, by up to 23% of the barrier. Binding energies are less sure in proportion. The denser mesh moved 7 of them by 0.03 eV on average (9% of their size, and 0.06 eV at most), and the larger cells moved 10 by 0.04 eV (10%, and 0.14 eV at most).", "doubts": ["Some of these results are doubtful; see the notes after them."], "host": {"name": "RuAl", "structure": "CsCl type", "space_group": "Pm-3m (221)", "r²SCAN lattice constants, Å": [2.983, 2.983, 2.983], "r²SCAN bulk modulus, GPa": 220, "supercell": "108 sites, at least 12.66 Å from their images", "formation energy, eV per atom": {"r²SCAN": -0.71, "PBEsol": -0.63, "RPBE": -0.63, "optB86b-vdW": -0.63}, "r²SCAN mean Bader charges, e": {"Ru": -2.12, "Al": 2.12}, "r²SCAN chemical potentials, in eV from the pure elements'": {"Ru-rich": {"Ru": 0.0, "Al": -1.42}, "Al-rich": {"Ru": -1.42, "Al": 0.0}}}, "values": {"migration barrier, eV": {"PBEsol": 2.74, "RPBE": 2.45, "optB86b-vdW": 2.56}, "vacancy's formation energy, eV": {"against pure Ru": {"r²SCAN": 1.78, "PBEsol": 1.76, "RPBE": 1.62, "optB86b-vdW": 1.69}, "Ru-rich": {"r²SCAN": 1.78, "PBEsol": 1.76, "RPBE": 1.62, "optB86b-vdW": 1.69}, "Al-rich": {"r²SCAN": 0.35, "PBEsol": 0.51, "RPBE": 0.35, "optB86b-vdW": 0.44}}, "activation energy with equilibrium vacancies, eV": {"Ru-rich": {"PBEsol": 4.0, "RPBE": 3.64, "optB86b-vdW": 3.81}, "Al-rich": {"PBEsol": 2.75, "RPBE": 2.45, "optB86b-vdW": 2.56}}, "r²SCAN binding energy of a pair 5.17 Å apart, partly with the quicker settings, eV": 0.0, "the path's highest hop that moves the guest": {"in which": "an atom of Al moves 2.6 Å and the guest moves 2.46 Å", "its top over the lowest pair, eV": {"r²SCAN": 1.91, "PBEsol": 1.78, "RPBE": 1.68, "optB86b-vdW": 1.73}}, "directions": "That barrier is for travel in all three dimensions."}, "rates": {"about": "Each is log₁₀ of a rate in s⁻¹, as ν exp(−E/kT) with that functional's energy. ν is 3.3 THz, the frequency in a sine-shaped well of the limiting hop's r²SCAN height, length and mass. That leaves out the entropy and the number of equivalent hops, which can add two or more decades, and an error of 0.1 eV is 0.75 decades at 400 °C.", "one pair's passages over the highest saddle": {"100 °C": {"r²SCAN": -23.5, "PBEsol": -24.5, "RPBE": -20.6, "optB86b-vdW": -22.1}, "400 °C": {"r²SCAN": -7.4, "PBEsol": -8.0, "RPBE": -5.8, "optB86b-vdW": -6.7}, "800 °C": {"r²SCAN": 0.0, "PBEsol": -0.3, "RPBE": 1.0, "optB86b-vdW": 0.5}}}, "the lowest form, in r²SCAN": {"form": "The guest is on a site of Al, 0.1 Å from its centre. Empty or shared site: Ru (2.5 Å from the guest). An atom of Al (2.8 Å from the guest) stands on a site of Ru.", "guest's nearest atoms' distances, Å": {"Ru": [2.59, 2.6, 2.61, 2.64, 2.64], "Al": [2.84, 2.95, 2.99, 2.99, 3.07, 3.07, 3.16]}, "guest's Bader charge, e": 1.49, "guest's Bader volume, Å³": 13.0, "guest's moment, μB": 0.0, "relaxation volume, Å³": 8.9, "atoms around the guest (x y z from it, Å)": "Ru 1.52 1.52 -1.44; Ru 1.52 -1.53 -1.46; Ru -1.53 1.53 -1.46; Ru -1.53 1.43 1.61; Ru 1.43 -1.53 1.61; Ru 1.51 1.51 1.60; Al -1.56 -1.56 1.80; Al 0.02 0.02 -2.95; Al 0.00 2.99 0.10; Al 2.99 0.00 0.10; Al -3.07 0.08 0.05; Al 0.08 -3.07 0.05; Al 0.08 0.08 3.16"}, "the highest saddle, in r²SCAN": {"on a hop in which": "an atom of Ru moves 2.96 Å", "that atom's nearest atoms' distances, Å": {"Al": [2.37, 2.37, 2.39, 2.39]}, "guest's nearest atoms' distances, Å": {"Al": [2.78, 2.78, 2.78, 2.78, 2.79, 2.79, 2.8, 2.8], "Ru": [2.8, 2.8, 2.84, 2.9, 2.9, 3.34]}, "guest's Bader charge, e": 1.31, "guest's Bader volume, Å³": 13.7, "guest's moment, μB": 0.0, "relaxation volume, Å³": 12.4, "atoms around the guest (x y z from it, Å)": "Al 1.59 -1.77 1.43; Al 1.59 1.77 1.43; Al 1.61 1.63 -1.58; Al 1.61 -1.63 -1.58; Al -1.63 1.60 -1.60; Al -1.63 -1.61 -1.60; Ru 0.00 0.00 -2.80; Ru -2.80 0.00 0.05; Al -1.60 1.63 1.63; Al -1.60 -1.63 1.63; Ru 2.84 0.00 0.05; Ru -0.05 2.90 -0.01; Ru -0.05 -2.90 -0.01; Ru 1.47 0.00 3.00"}, "path": {"about": "Energies here are r²SCAN's with the quicker settings, over form A, which is the lowest with the final ones. These hops can be repeated without end, and each round advances the guest by 2.98 Å along [0 0 1] on average.", "forms": {"A": {"energy, eV": 0.0, "form": "The guest is on a site of Al, 0.1 Å from its centre. Empty or shared site: Ru (2.5 Å from the guest). An atom of Al (2.8 Å from the guest) stands on a site of Ru."}, "B": {"energy, eV": 0.02, "form": "The guest is on a site of Al, 0.14 Å from its centre. Empty or shared site: Ru (2.5 Å from the guest). An atom of Al (2.8 Å from the guest) stands on a site of Ru."}, "C": {"energy, eV": 0.56, "form": "The guest is on a site of Ru, 0.01 Å from its centre. Empty site: Ru (4.2 Å from the guest)."}, "D": {"energy, eV": 0.6, "form": "The guest is on a site of Ru, 0.11 Å from its centre. Empty site: Ru (3.1 Å from the guest)."}}, "hops": [{"from": "B", "to": "C", "in which": "an atom of Al moves 2.6 Å and the guest moves 2.46 Å", "top, eV": 1.94}, {"from": "C", "to": "D", "in which": "an atom of Ru moves 2.96 Å", "top, eV": 2.59}, {"from": "D", "to": "C", "in which": "an atom of Ru moves 2.96 Å", "top, eV": 2.59}, {"from": "C", "to": "B", "in which": "an atom of Al moves 2.6 Å and the guest moves 2.46 Å", "top, eV": 1.94}, {"from": "B", "to": "B", "in which": "an atom of Al moves 2.58 Å and an atom of Al moves 2.58 Å", "top, eV": 1.92}]}, "notes_on_the_results": {"doubts": ["A host atom's hop limits the path, and atoms can take wrong sites well under its top. Cycles with two host atoms on wrong sites weren't tried, so the barrier is an upper bound.", "The host's atoms are arranged otherwise in the lowest pair than round the lone vacancy. The other methods take r²SCAN's choice for each, which may itself make their binding energies differ."]}, "run_times": ["r²SCAN relaxation of the perfect supercell, in our DFT code (108 atoms): 33 s on 16 vCPUs (AMD EPYC).", "r²SCAN single points at the full cutoff, on the fine mesh with a search for lower electronic states, and on the coarse mesh, in our DFT code, 7 runs (107 to 108 atoms): 848 to 2,066 s each on 16 vCPUs (AMD EPYC, Intel Xeon).", "single points in PBEsol, RPBE, optB86b-vdW, in our DFT code, 4 runs (107 to 108 atoms): 70 to 511 s each on 8 vCPUs (AMD EPYC, Intel Xeon).", "relaxations of a reference crystal or molecule in each functional, in our DFT code, 8 runs (1 to 2 atoms): 5 to 24 s each on 8 vCPUs (AMD EPYC).", "a search for forms and paths with the learned potential PET-MAD-S 1.6, which only proposes structures (107 atoms): 801 s on 8 vCPUs (AMD EPYC).", "a stretch of the search for the lowest path, which is many r²SCAN relaxations and elastic bands, in our DFT code, 2 runs (107 atoms): 460 to 2,723 s each on 16 vCPUs (Intel Xeon).", "r²SCAN single points at the full cutoff, on the fine mesh with a search for lower electronic states, and on the coarse mesh, in our DFT code (107 atoms): 40 s on one H100.", "a search for single sites' forms with the learned potential PET-MAD-S 1.6, which only proposes structures, 2 runs (107 to 108 atoms): 96 to 161 s each on 4 vCPUs (AMD EPYC).", "r²SCAN relaxations of one site, in our DFT code, 2 runs (107 to 108 atoms): 29 to 70 s each on 8 vCPUs (AMD EPYC)."]}